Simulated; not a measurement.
{"formula": "Y3Cu3Sb4", "space_group": "I-43d", "property": "quasiparticle band gap", "method": {"name": "G₀W₀ from r²SCAN with the DFT code's correction for the incomplete basis, without phonons or spin–orbit coupling, but for the values that name the coupling", "program": "The DFT code, with the basis correction from", "known_error": "In our tests on 40 compounds of Cu, G₀W₀ from r²SCAN with the basis correction and the self-energy's diagonal alone missed 26 measured band gaps by 0.3 eV on average (by 14% in the median) and by 0.8 at worst, and was too wide in 6 and too narrow in 20. It lay from 0.19 eV below to 0.78 eV above the 14 measured optical gaps, which excitons can lower, and differed from them by 7% in the median. Spin–orbit coupling was included in those tests."}, "notes": ["For the gap with spin–orbit coupling, each band edge is moved as the coupling moves it in r²SCAN.", "Coordinates of k are in the reciprocal axes of the conventional cell."], "structure": {"cell": {"a": 9.569}, "sites": [["Y", "12a", 0.375, 0, 0.25], ["Cu", "12b", 0.875, 0, 0.25], ["Sb", "16c", 0.0782, 0.0782, 0.0782]], "relaxed_in": "r²SCAN", "starting_structure": "a calculated one from the Materials Project"}, "values": {"band_gap_eV": 0.66, "gap_type": "indirect, but nearly direct", "valence_top_at": "near k = (0.22, 0.03, 0)", "conduction_bottom_at": "Γ", "least_direct_gap_eV": 0.7, "least_direct_gap_at": "Γ", "numerical_error_eV": 0.25, "quasiparticle_weight_at_valence_top": 0.77, "quasiparticle_weight_at_conduction_bottom": 0.76, "gap_between_the_same_states_in_r²SCAN_eV": 0.44, "gap_between_the_same_states_with_bare_exchange_eV": 4.0, "band_gap_with_spin_orbit_eV": 0.56, "least_direct_gap_with_spin_orbit_eV": 0.61}, "ground_state": {"method": "r²SCAN", "program": "dft", "energy_above_hull_meV_per_atom": 8, "band_gap_eV": 0.44, "band_gap_with_spin_orbit_eV": 0.35, "magnetic_order": "none"}, "notes_on_the_results": {"notes": ["At their nearest, the two edges' k-points lie 0.15 Å⁻¹ apart.", "On 32 k-points, with the screening and the empty bands cut off at 100 eV, G₀W₀'s gap is an unconverged 0.70 eV between the final edge states. Extrapolating the mesh, from 16 and 32 points, changes that by +0.01 eV. The DFT code's own correction for the incomplete basis, taken from two further runs on that finer mesh, one without it and one with it and with the program's own choice of bands and screening cutoff, changes it by −0.05 eV. An edge lies between the mesh's points, where the correction is interpolated. The numerical error is about ±0.25 eV, mostly from the basis. The basis's share of that error isn't measured for this crystal, but is taken as 40% of the correction, and at least 0.25 eV.", "The compact d levels of Cu converge very slowly with the basis in GW, so where they form a band edge, the gap rests on the DFT code's correction for that basis, and may be off by a few tenths of an eV.", "As is usual, this G₀W₀ takes only the self-energy's diagonal, and linearises the quasiparticle equation. The weights Z are from the runs without the basis correction.", "The DFT code gives the quasiparticle levels and their correction for the basis, and our own scripts extrapolate them in k-points and interpolate them onto a denser mesh of k-points."]}, "run_times": {"this_property": ["G₀W₀@r²SCAN quasiparticle energies with their ground state, 2 runs (20 atoms, 1,145 bands, 100 eV screening cutoff): 56 s (16 k-points) and 1.8 min (32 k-points) on 16 vCPUs (AMD EPYC).", "r²SCAN single point with band energies, 2 runs (20 atoms, 4×4×4 k-mesh): 11 s (bands at 2 k-points) and 15 s (bands at 3 k-points) on 4 vCPUs (Intel Xeon).", "G₀W₀@r²SCAN quasiparticle energies without the basis correction, with their ground state (20 atoms, 32 k-points, 1,145 bands, 100 eV screening cutoff): 4.2 min on 4 vCPUs (Intel Xeon).", "G₀W₀@r²SCAN quasiparticle energies with the basis correction, with their ground state (20 atoms, 32 k-points, 733 bands, 100 eV screening cutoff): 3.9 min on 4 vCPUs (Intel Xeon).", "r²SCAN+SOC single point with band energies (20 atoms, 32 k-points, with a search for the band edges over many further k-points): 38 s on 16 vCPUs (AMD EPYC).", "Together these used 88 vCPU-minutes."]}}